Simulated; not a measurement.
{"material": "PtTe₂ on PtSe₂", "family": "stacked monolayers of transition-metal dichalcogenides", "design": {"first": "PtSe2", "second": "PtTe2"}, "what": "The band offsets of one monolayer on another. The barrier for an electron is the second sheet's conduction edge less the first's, and for a hole the first's valence edge less the second's. Where a sheet's two faces are of different elements, the one named last faces the other sheet. A polar sheet's free structure may be given either way up. No sheet's stability was tested. Structures are Cartesian, in Å.", "method": "Each free sheet is relaxed in r²SCAN+rVV10 within its structure type, after a rough relaxation in PBEsol. Its band edges against the vacuum are HSE06's, with r²SCAN's shift by spin–orbit coupling. A slightly strained common cell, relaxed in r²SCAN+rVV10, adds the dipole that joining makes. It stands for a twisted or incommensurate stack, on which the spacing and binding depend. The sheets' mixing of states and screening of each other are left out, as are excitons, and an alloy is one ordered cell. All is in VASP, without spin polarisation.", "check_against_measurements": {"summary": "Five measured barriers for electrons, all between dichalcogenides of Mo, W or Pt, were missed by 0.07 eV on average, and the difference between two that share a sheet by 0.13 eV, against 0.29 for predicting no change. Three are differences of excitons' energies that neglect their binding, so are probably too small (Baranowski 2017, Catanzaro 2023, Zhao 2024), one is converted from a valence offset (Li 2021, with Goryca 2019's gaps), and the only one from tunnelling spectra was missed by 0.26 eV (Zhang 2025). No polar sheet, no sheet of Zr, Hf or Pd, and no gap or binding energy was checked.", "properties": {"barrier for electrons": {"bar": "missed, with only five measured junctions and four independent changes, where it asks for six of each (their error in a change was 0.13 eV, against 0.29 for predicting none)", "least_change_taken_as_resolved": "0.3 eV"}}, "failed": {"barrier for holes": "an error in a change of 1.12 eV, against a bar of 0.35 and 1.07 for predicting no change, mostly through three doubtful measurements among nine"}}, "caution": "Some of these results are doubtful; see the notes after them.", "first": {"name": "PtSe2", "formula": "PtSe2", "structure_type": "octahedra, like CdI₂", "edges_against_the_facing_vacuum_eV": {"r2SCAN": {"valence": -5.928, "conduction": -4.34}, "HSE06": {"valence": -6.099, "conduction": -4.167}, "HSE06_with_spin_orbit_shift": {"valence": -5.895, "conduction": -4.154}}, "edges_in_this_cell's_zone": ["Γ", "0.49 Å⁻¹ from Γ"], "gap_eV": 1.741, "least_direct_gap_eV": 2.075, "vacuum_rise_from_far_to_facing_side_eV": 0.0, "before_relaxing": {"symbols": ["Se", "Pt", "Se"], "cell": [[3.6608, 0.0, 0.0], [-1.8304, 3.170346, 0.0], [0.0, 0.0, 16.888908]], "positions": [[-0.0, 2.113564, 7.0], [0.0, 0.0, 8.444454], [1.8304, 1.056782, 9.888908]]}, "relaxed": {"symbols": ["Se", "Pt", "Se"], "cell": [[3.688999, 0.0, 0.0], [-1.844499, 3.194767, 0.0], [0.0, 0.0, 16.65252]], "positions": [[-0.0, 2.129845, 7.0], [-0.0, 0.0, 8.32626], [1.844499, 1.064922, 9.65252]]}}, "second": {"name": "PtTe2", "formula": "PtTe2", "structure_type": "octahedra, like CdI₂", "edges_against_the_facing_vacuum_eV": {"r2SCAN": {"valence": -4.886, "conduction": -4.085}, "HSE06": {"valence": -4.987, "conduction": -3.945}, "HSE06_with_spin_orbit_shift": {"valence": -4.587, "conduction": -3.94}}, "edges_in_this_cell's_zone": ["Γ", "0.79 Å⁻¹ from Γ"], "gap_eV": 0.646, "least_direct_gap_eV": 1.376, "vacuum_rise_from_far_to_facing_side_eV": 0.0, "before_relaxing": {"symbols": ["Te", "Pt", "Te"], "cell": [[3.9182, 0.0, 0.0], [-1.9591, 3.393261, 0.0], [0.0, 0.0, 17.092035]], "positions": [[0.0, 2.262174, 7.0], [0.0, 0.0, 8.546017], [1.9591, 1.131087, 10.092035]]}, "relaxed": {"symbols": ["Te", "Pt", "Te"], "cell": [[3.96068, 0.0, 0.0], [-1.98034, 3.43005, 0.0], [0.0, 0.0, 16.809308]], "positions": [[-0.0, 2.2867, 7.0], [-0.0, 0.0, 8.404654], [1.98034, 1.14335, 9.809308]]}}, "alignment": "type II, with electrons in PtSe₂ and holes in PtTe₂, 0.62 eV apart", "barriers_from_first_into_second_eV": {"electron": 0.027, "hole": -1.122}, "stack": {"principal_strains": [[0.0159, 0.0159], [-0.0152, -0.0152]], "spacing_A": 3.517, "rigid_binding_meV_per_A2": 15.32, "rise_of_second_sheet_by_the_dipole_eV": -0.187, "before_relaxing": {"symbols": ["Se", "Pt", "Se", "Se", "Pt", "Se", "Se", "Pt", "Se", "Se", "Pt", "Se", "Se", "Pt", "Se", "Se", "Pt", "Se", "Se", "Pt", "Se", "Se", "Pt", "Se", "Se", "Pt", "Se", "Se", "Pt", "Se", "Se", "Pt", "Se", "Se", "Pt", "Se", "Se", "Pt", "Se", "Te", "Pt", "Te", "Te", "Pt", "Te", "Te", "Pt", "Te", "Te", "Pt", "Te", "Te", "Pt", "Te", "Te", "Pt", "Te", "Te", "Pt", "Te", "Te", "Pt", "Te", "Te", "Pt", "Te", "Te", "Pt", "Te", "Te", "Pt", "Te", "Te", "Pt", "Te"], "cell": [[13.512163, 0.0, 0.0], [-6.756081, 11.701878, 0.0], [0.0, 0.0, 22.890828]], "positions": [[-1.559095, 9.301493, 7.0], [-3.118191, 10.801733, 8.32626], [-3.63789, 8.701397, 9.65252], [2.078795, 8.401348, 7.0], [0.519699, 9.901589, 8.32626], [1e-06, 7.801253, 9.65252], [5.716685, 7.501204, 7.0], [4.157589, 9.001444, 8.32626], [3.637891, 6.901108, 9.65252], [9.354575, 6.601059, 7.0], [7.795479, 8.1013, 8.32626], [7.275781, 6.000964, 9.65252], [-0.519698, 5.700915, 7.0], [-2.078794, 7.201156, 8.32626], [-2.598492, 5.100819, 9.65252], [3.118192, 4.80077, 7.0], [1.559096, 6.301011, 8.32626], [1.039398, 4.200675, 9.65252], [6.756082, 3.900626, 7.0], [5.196986, 5.400867, 8.32626], [4.677288, 3.30053, 9.65252], [10.393972, 3.000482, 7.0], [8.834876, 4.500722, 8.32626], [8.315178, 2.400386, 9.65252], [0.519699, 2.100337, 7.0], [-1.039397, 3.600578, 8.32626], [11.953068, 1.500241, 9.65252], [4.157589, 1.200193, 7.0], [2.598493, 2.700433, 8.32626], [2.078795, 0.600097, 9.65252], [7.795479, 0.300048, 7.0], [6.236383, 1.800289, 8.32626], [-1.039396, 11.40183, 9.65252], [4.677288, 11.101782, 7.0], [9.874273, 0.900144, 8.32626], [2.598494, 10.501686, 9.65252], [-5.196985, 10.201637, 7.0], [0.0, 0.0, 8.32626], [6.236384, 9.601542, 9.65252], [9.318109, 0.17, 15.890828], [10.444122, 2.120313, 14.486174], [8.192095, 2.120313, 13.08152], [5.940068, 6.020939, 15.890828], [7.066082, 7.971252, 14.486174], [4.814055, 7.971252, 13.08152], [5.940068, 2.120313, 15.890828], [7.066082, 4.070626, 14.486174], [4.814055, 4.070626, 13.08152], [-0.816013, 9.921565, 15.890828], [7.066082, 0.17, 14.486174], [4.814054, 0.17, 13.08152], [2.562027, 7.971252, 15.890828], [3.688041, 9.921565, 14.486174], [1.436014, 9.921565, 13.08152], [2.562027, 4.070626, 15.890828], [3.688041, 6.020939, 14.486174], [1.436014, 6.020939, 13.08152], [2.562027, 0.17, 15.890828], [3.688041, 2.120313, 14.486174], [1.436014, 2.120313, 13.08152], [-0.816013, 6.020939, 15.890828], [0.31, 7.971252, 14.486174], [-1.942027, 7.971252, 13.08152], [-0.816014, 2.120313, 15.890828], [0.31, 4.070626, 14.486174], [-1.942027, 4.070626, 13.08152], [5.940068, 9.921565, 15.890828], [0.31, 0.17, 14.486174], [11.570136, 0.17, 13.08152], [-4.194054, 7.971252, 15.890828], [-3.06804, 9.921565, 14.486174], [-5.320068, 9.921565, 13.08152], [9.318109, 4.070626, 15.890828], [-3.068041, 6.020939, 14.486174], [8.192095, 6.020939, 13.08152]]}, "relaxed": {"symbols": ["Se", "Pt", "Se", "Se", "Pt", "Se", "Se", "Pt", "Se", "Se", "Pt", "Se", "Se", "Pt", "Se", "Se", "Pt", "Se", "Se", "Pt", "Se", "Se", "Pt", "Se", "Se", "Pt", "Se", "Se", "Pt", "Se", "Se", "Pt", "Se", "Se", "Pt", "Se", "Se", "Pt", "Se", "Te", "Pt", "Te", "Te", "Pt", "Te", "Te", "Pt", "Te", "Te", "Pt", "Te", "Te", "Pt", "Te", "Te", "Pt", "Te", "Te", "Pt", "Te", "Te", "Pt", "Te", "Te", "Pt", "Te", "Te", "Pt", "Te", "Te", "Pt", "Te", "Te", "Pt", "Te"], "cell": [[13.512163, 0.0, 0.0], [-6.756081, 11.701878, 0.0], [0.0, 0.0, 22.986225]], "positions": [[-1.556203, 9.304022, 7.001228], [-3.118418, 10.800713, 8.302259], [-3.63769, 8.700449, 9.600516], [2.081934, 8.397816, 7.000274], [0.520976, 9.90021, 8.298807], [0.002602, 7.800467, 9.600058], [5.716959, 7.499864, 7.002472], [4.157981, 9.000553, 8.302382], [3.631612, 6.897055, 9.597686], [9.355454, 6.605178, 7.00204], [7.795268, 8.10239, 8.302274], [7.267333, 6.001185, 9.588306], [-0.521523, 5.703081, 7.0], [-2.078668, 7.202816, 8.300626], [-2.600437, 5.109347, 9.592822], [3.114866, 4.798678, 7.000872], [1.558532, 6.300508, 8.300713], [1.037819, 4.201323, 9.600011], [6.754925, 3.900838, 7.001937], [5.195058, 5.401528, 8.297382], [4.674074, 3.293503, 9.585623], [10.394155, 3.002566, 7.001101], [8.835741, 4.502868, 8.295041], [8.317348, 2.404125, 9.578542], [0.515909, 2.100906, 7.003167], [-1.038874, 3.601854, 8.300676], [11.955065, 1.508001, 9.595683], [4.155655, 1.199191, 7.001939], [2.596721, 2.699454, 8.299883], [2.081474, 0.597324, 9.599298], [7.797942, 0.298371, 7.001537], [6.235649, 1.798766, 8.294075], [-1.030626, 11.395671, 9.589762], [4.678577, 11.098847, 7.003773], [9.876073, 0.899502, 8.297292], [2.603619, 10.502944, 9.594787], [-5.195925, 10.202501, 7.005115], [0.000258, -0.000645, 8.30426], [6.234254, 9.601066, 9.601379], [9.317036, 0.168207, 15.982141], [10.446552, 2.118161, 14.547064], [8.190309, 2.115967, 13.126024], [5.939261, 6.023306, 15.982101], [7.066235, 7.972142, 14.543139], [4.814605, 7.971897, 13.106635], [5.938888, 2.120736, 15.981742], [7.066449, 4.072895, 14.549337], [4.81361, 4.079545, 13.119036], [-0.817702, 9.918792, 15.984069], [7.063887, 0.167884, 14.5476], [4.80794, 0.173866, 13.11436], [2.560449, 7.97215, 15.985339], [3.687712, 9.921937, 14.544419], [1.429727, 9.915562, 13.110366], [2.561798, 4.072838, 15.984246], [3.687078, 6.02388, 14.54555], [1.435377, 6.023538, 13.105024], [2.560987, 0.170142, 15.98032], [3.686684, 2.120504, 14.545978], [1.433621, 2.125833, 13.105915], [-0.814557, 6.020391, 15.986225], [0.309356, 7.969657, 14.545911], [-1.938697, 7.969815, 13.105696], [-0.814064, 2.120403, 15.981919], [0.311904, 4.071495, 14.545345], [-1.937119, 4.066732, 13.111501], [5.939894, 9.9215, 15.97997], [0.310516, 0.169691, 14.540616], [11.567214, 0.163682, 13.108071], [-4.192994, 7.97093, 15.981631], [-3.06931, 9.92096, 14.543584], [-5.318324, 9.921931, 13.103294], [9.320561, 4.070215, 15.98237], [-3.065898, 6.020637, 14.545487], [8.202343, 6.021199, 13.116238]]}}, "notes_on_the_results": {"warnings": ["One barrier is too near zero for this method to settle the type of alignment."]}, "run_times": ["r²SCAN+rVV10 relaxation of a free sheet in VASP, on 9×9 k-points (3 atoms): 258 s on 16 vCPUs (Intel Xeon).", "r²SCAN and HSE06 bands of a free sheet in VASP, on 12×12 k-points, 2 runs (3 atoms): 101 to 158 s each on 16 vCPUs (AMD EPYC, Intel Xeon).", "r²SCAN bands of a free sheet with spin–orbit coupling in VASP, on 24×24 k-points, 2 runs (3 atoms): 111 to 163 s each on 16 vCPUs (AMD EPYC, Intel Xeon).", "r²SCAN+rVV10 relaxation of a free sheet in VASP, on 8×8 k-points (3 atoms): 242 s on 16 vCPUs (AMD EPYC).", "r²SCAN+rVV10 search for the stack's spacing in VASP, on 2×2 k-points (75 atoms): 1,738 s on 60 vCPUs (AMD EPYC).", "r²SCAN+rVV10 relaxation of the stack in VASP, on 2×2 k-points (75 atoms): 1,511 s on 60 vCPUs (AMD EPYC).", "r²SCAN+rVV10 energy and dipole of the stack in VASP, on 2×2 k-points (75 atoms): 634 s on 60 vCPUs (AMD EPYC).", "r²SCAN+rVV10 energy and dipole of the stack's lower sheet in VASP, on 2×2 k-points (39 atoms): 813 s on 60 vCPUs (AMD EPYC).", "r²SCAN+rVV10 energy and dipole of the stack's upper sheet in VASP, on 2×2 k-points (36 atoms): 685 s on 60 vCPUs (AMD EPYC)."]}